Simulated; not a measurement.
{"formula": "Cs8ZrMo6O24", "space_group": "C2/m", "property": "spin–orbit splittings at the band edges", "method": {"name": "r²SCAN with spin–orbit coupling", "program": "dft", "known_error": "In our tests on 11 semiconductors with no atom heavier than tellurium, r²SCAN's split-off energies were typically 5% under the measured ones (in Carrier and Wei, arXiv:cond-mat/0403409), while its gaps are usually too narrow, and its spin splittings have had only one test against measurement (Sakano et al., arXiv:1205.3005)."}, "notes": ["The bands, and so the gap, were made self-consistent with spin–orbit coupling, with no atom moved.", "The crystal has an inversion, which with time reversal keeps every level twofold, so no band's spins are split.", "Coordinates of k are in the reciprocal axes of the conventional cell.", "The remaining notes are on the crystal's structure and ground state.", "In a wide-gap oxide of Ti, V, Nb, Ta, Mo or W, the gap in r²SCAN is typically 0 to 15% below the measured edge of absorption, by our tests."], "structure": {"cell": {"a": 10.401, "b": 19.494, "c": 8.353, "beta": 108.85}, "sites": [["Cs", "4g", 0, 0.3358, 0], ["Cs", "4i", 0.2115, 0, 0.1477], ["Cs", "8j", 0.1916, 0.327, 0.6108], ["Zr", "2c", 0, 0, 0.5], ["Mo", "4i", 0.3802, 0, 0.7037], ["Mo", "8j", 0.1013, 0.154, 0.7821], ["O", "4i", 0.2112, 0, 0.5382], ["O", "4i", 0.353, 0, 0.8984], ["O", "8j", 0.0091, 0.2242, 0.2738], ["O", "8j", 0.0138, 0.0746, 0.6863], ["O", "8j", 0.0242, 0.4277, 0.312], ["O", "8j", 0.1693, 0.1459, 0.0026], ["O", "8j", 0.2342, 0.171, 0.704]], "relaxed_in": "r²SCAN", "starting_structure": "a measured one from the Crystallography Open Database"}, "values": {"r²SCAN_gap_without_the_coupling_eV": 4.38, "r²SCAN_gap_with_the_coupling_eV": 4.38, "valence_top_at": "zone-boundary point k = (0, 1, 0)", "conduction_bottom_at": "zone-boundary point k = (0.5, 0.5, 0)", "valence_spin_splitting_meV": 0, "valence_spin_splitting_coefficient_α_eV_Å": 0, "conduction_spin_splitting_meV": 0, "conduction_spin_splitting_coefficient_α_eV_Å": 0}, "ground_state": {"method": "r²SCAN", "program": "dft", "energy_above_hull_meV_per_atom": 0, "magnetic_order": "none"}, "notes_on_the_results": {"notes": ["Without the coupling, the conduction edge at the zone-boundary point k = (0.5, 0.5, 0) has three levels within 173 meV. With it, the second pair of levels there lies 71 meV higher than the first, and the third 176 meV higher. The closest fit to one threefold level has a split-off energy of 29 meV. That doesn't count as a value, since unrelated levels can fit so small an energy by chance.", "Without the coupling, the valence edge isn't a threefold level that lies clear of the other bands, so it gets no split-off energy."]}, "run_times": {"this_property": ["r²SCAN+SOC single point with band energies (39 atoms, 12 k-points, with a search for the band edges over many further k-points): 36 s on 16 vCPUs (AMD EPYC)."]}}